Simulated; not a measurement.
{"title": "A matched pair for the selective deposition of HfO₂: Hf(NO₃)₄, with SiMe₃(NMe₂) as the inhibitor, on Cu(111) and on HfO₂", "precursor": "Hf(NO₃)₄ [tetrakis(nitrato)hafnium]", "inhibitor": "SiMe₃(NMe₂) [(dimethylamino)trimethylsilane]", "co-reactant": "H₂O [water]", "series": ["Selective deposition: each precursor, after SiMe₃(NMe₂) [(dimethylamino)trimethylsilane], on two surfaces. The first is bare Cu(111), and the second is amorphous HfO₂ with 6.7 OH per nm²", "Selective deposition: Hf(NO₃)₄ [tetrakis(nitrato)hafnium], after each inhibitor, on two surfaces. The first is bare Cu(111), and the second is amorphous HfO₂ with 6.7 OH per nm²"], "method": "Plane-wave PAW DFT, on periodic slabs. Learned potentials quenched any glass and proposed the poses and paths, and r²SCAN+rVV10 refined the lowest, so it gives the structures, bond lengths and charges. The other functionals' energies are single points on those structures, with hybrids only where the slab has a gap. A lower pose or path may exist, and only a few sorts of first reaction were searched. On a layer those were up to three sorts at what is left of the surface, and one attack on the inhibitor.", "known_errors": "Such calculations failed our test of whether they predict a measured selectivity. A kinetic rule, which we fixed beforehand, turned their energies into a call of growth on one surface, on the other, or with no selectivity. It was right for 22 of 50 published cases (44%), where always saying “no selectivity” is right for 25. Of the 25 selective cases it got 6 and had 3 backwards, and it called 9 of the other 25 selective. Where all the functionals agreed it was right for 19 of 38. On 24 further cases it got 11, as does that same guess. This tests the slabs, the energies and that rule together, and says nothing of any one energy's accuracy. The simpler comparisons of rates that are given here weren't tested themselves, and neither they nor the methods' agreement should be read as a forecast of whether or where a film grows. Each surface is one small, ideal patch, which is taken to stay as it is. A rate is that of the most reactive site that was found, however scarce, so a face with few such sites can seem as reactive as one with many. Steps, grain boundaries, dirt, later reactions, the precursor's decomposition in the gas and the growth of nuclei are left out, so a ratio of first steps' rates isn't a film's selectivity. This method's transition states missed our check against measurements: r²SCAN+rVV10 put 18 of 19, mostly of small molecules on silicon and metals, lower against the gas than experiments do, and was off by 0.38 eV on average (76% of their mean size, or 3.7 decades in a rate at 250 °C), and rev-vdW-DF2 by 0.30 eV (59%). A second check judged r²SCAN+rVV10's mean errors by pass marks that we fixed beforehand. Its measurements are mostly of small molecules, and its desorptions mostly of weakly bound ones, near 200 K. The 55 free-energy barriers to desorption from metals were 22% off, mostly too high, which passes, but is no better than guessing one value for all (rev-vdW-DF2 was 30% off, mostly too low, and misses). Without Au and Ag r²SCAN+rVV10's error is 32%, which would miss. The 31 on bare oxides and graphite were 18% off, which passes (rev-vdW-DF2 was 29% off, and misses). The 20 prefactors of desorption were 1.5 decades off, mostly too high, which only just passes, but is no better than guessing one value for all. The 16 free-energy barriers to a first reaction on metals were 26% off, mostly too low, which misses (rev-vdW-DF2 was 26% off, mostly too low, and misses). The 14 free-energy barriers to a layer's decomposition on metals were 51% off, mostly too high, which misses, and is no better than guessing one value for all (rev-vdW-DF2 was 50% off, and misses). The worst was four times too high, in a perfect layer that left its fragments no free site, and 3 more layers gave no value. The 10 chances that a precursor reacts at a collision were 4.2 decades off, too high in 8, which misses, and is no better than guessing one value for all (rev-vdW-DF2 was 4.0 decades off, too high in 8, and misses). About half of those references are our estimates from the dose that saturates a face, whereas the calculation is for its best site. The 12 chances that H₂ or CH₄ reacts at a collision with a metal were 1.6 decades off, too high in 12, which passes (rev-vdW-DF2 was 1.0 decades off, too high in 10, and passes). The 43 full layers' densities were 27% off, which misses. On metals the outcome was right for 42 of 43 molecules that react on heating, and 18 of 27 that leave whole, which misses. Another 5 of its slowest cases hadn't ended. No rate was checked for a precursor of Mo, Ru or Hf, on a native oxide, or for any precursor on a layer.", "definitions": "Energies are electronic ones, in eV, with no zero-point term. A binding energy, a top and a reaction energy count from the surface and the molecule apart, and are negative where they lie lower. A reaction's top is its highest saddle, or what stands in for one, and its products may lie higher still. Its barrier is that top above the whole molecule's bound state, as it's given. No barrier was searched between that state and the gas or a path's start, so the desorption barrier is taken as the binding's size. A reaction's values are those of the site where its path was followed, and its product may lie lower at another. A table of the fastest reaction's rates takes each method's own fastest at each temperature. But on a layer each reaction's way in from the gas was followed too, and gives the top where it's the harder step. A layer's loss counts from the intact layer, with any co-reactant apart. It's that of one of the better-held molecules, so a weaker one may go sooner, and the last ones later. A method that has no value for it is given r²SCAN+rVV10's in the fates. Those and the uptakes are a freshly dosed layer's, before any co-reactant. A star marks what is bound to the surface, and ·H a molecule or ligand that has taken up a hydrogen.", "rates": {"about": "Rates are by transition-state theory, from each named method's energies on r²SCAN+rVV10's structures, with a value for each temperature. The spread is the range of the methods' logarithms. rev-vdW-DF2 and optB88-vdW are close kin, so their agreement shows little. Gases are ideal, with their translation, rigid rotation, symmetry number and spin. Calculated vibrations are r²SCAN+rVV10's harmonic ones, of the whole molecule and of the surface's light atoms that it engages. A small imaginary one counts as real, and any under 50 cm⁻¹ is raised to that. Estimated vibrations come from a rule of ours, which turns a gas's rigid motions into soft vibrations and is fitted to calculated ones, so their prefactors are only typical ones. On 919 calculated states, most of them outside that fit, it misses the free energy's thermal part by 12% on average (about 13-fold in a rate at 280 °C), and by far more with bulky ligands, so it's shifted to match a like calculated state where there is one. For a bulky precursor that is bonded or reacting on an insulator's layer, that shift instead comes from fits of ours to how tightly its structure is held, made on about 4,000 calculated states. With each face left out in turn, they miss those states' thermal part by 5% on average (about threefold in a rate at 250 °C). They're less sure in the most crowded states, and at a top that is no saddle. Every site is taken to cover 0.2 nm², to match the calculated one, to ignore its neighbours and to trap each molecule that strikes it while it's empty. Desorption follows from that by detailed balance. “At once” marks a constant over kT/h, about 10¹³ s⁻¹, where this theory fails and no spread is given. A reaction's rate is how fast an unreacted site is converted for good, if that were its only reaction. A product can fall back until its by-product leaves, or until a further step uses it up, which is assumed to take a second. Only the time that a site spends unreacted is counted, so a rate can exceed that step's. A reaction with no barrier, whose product lies below the bound molecule, is taken straight from the gas, with no wait as that molecule, so its rate is an upper limit. A layer's group that leaves as a molecule counts as lost only once it's in the gas. An H atom that splits off an arriving molecule on a metal is assumed not to return. The rate includes the wait for a molecule, so it can't exceed the collisions, and methods that all reach that limit may still differ on the barrier. Tunnelling, other conformers and a weakly bound molecule's free gliding are left out, so the spread isn't the whole error. These are single steps on an ideal face, and not rates of growth.", "celsius": [150, 250, 350], "pressures_Pa": {"precursor": 10, "inhibitor": 100, "co-reactant": 100}}, "surfaces": {"Cu(111)": {"is": "bare Cu(111)", "work_function_eV": {"r²SCAN+rVV10": 4.93}}, "HfO₂": {"is": "amorphous HfO₂ with 6.7 OH per nm²", "note": "This is one patch of 1.2 nm² of one glass, whose sites differ from each other and from other patches'.", "slab's_band_edges_from_the_vacuum_eV": {"r²SCAN+rVV10": {"highest_filled": -5.69, "lowest_empty": -1.4}, "HSE06-D3(BJ)": {"highest_filled": -6.39, "lowest_empty": -1.07}}}}, "precursor_on_the_clean_surfaces": {"Cu(111)": {"cell": "0.88 nm², 64 atoms before the gas, 4×4 k-points and 540 eV", "doubts": ["Some of these results are doubtful; see the notes after them."], "whole_molecule": {"held_by": "5 bonds between its O and the face's Cu", "shortest_distances_Å": {"its O to the face's Cu": 1.96}, "its_most_stretched_bond": "N–O, by 22%", "bader_charge_of_the_bound_molecule_e": -1.46, "binding_energy_eV": {"r²SCAN+rVV10": -1.46, "rev-vdW-DF2": -0.7, "optB88-vdW": -1.02, "spread": "0.76 eV (52%)"}, "vibrations": "calculated", "desorption": {"log10_prefactor_per_second_at_250_C": 18.3, "log10_rate_constant_per_second": {"r²SCAN+rVV10": [1.0, 4.4, 6.6], "rev-vdW-DF2": [10.1, 11.7, 12.8], "optB88-vdW": [8.6]}}}, "fastest_reaction_by_r²SCAN+rVV10_at_250_C": {"equation": "Hf(NO₃)₄ → HfN₄O₁₂*, with its ring open", "doubts": ["Some of these results are doubtful; see the notes after them."], "sort": "scission of its N–O bond", "bader_charge_of_the_gas's_atoms_at_its_end_e": -1.49, "reaction_energy_eV": {"r²SCAN+rVV10": -3.5, "rev-vdW-DF2": -2.69, "optB88-vdW": -3.04, "spread": "0.81 eV (23%)"}, "vibrations": "calculated", "notes_on_the_results": {"doubts": ["No barrier was found on the path to its product, so its rate is an upper limit.", "Its reaction energy is that of a lower form of the product, to which no way was calculated."]}}, "notes_on_the_results": {"doubts": ["The bound molecule has a bond far longer than in the gas (N–O, by 22%), so it's only loosely called whole."]}}, "HfO₂": {"doubts": ["Some of these results are doubtful; see the notes after them."], "whole_molecule": {"held_by": "1 bond between its Hf and the face's O, 1 bond between its O and the face's Hf and 3 hydrogen bonds between its O and the face's H", "shortest_distances_Å": {"its Hf to the face's O": 2.08, "its O to the face's Hf": 2.61, "its O to the face's H": 1.91}, "its_most_stretched_bond": "Hf–O, by 6%", "bader_charge_of_the_bound_molecule_e": -0.21, "binding_energy_eV": {"r²SCAN+rVV10": -2.53, "rev-vdW-DF2": -2.03, "optB88-vdW": -2.38, "HSE06-D3(BJ)": -2.46, "ωB97M-V": -2.56, "spread": "0.53 eV (21%)"}, "vibrations": "calculated", "desorption": {"log10_prefactor_per_second_at_250_C": 20.7, "log10_rate_constant_per_second": {"r²SCAN+rVV10": [-8.3, -2.8, 1.0], "rev-vdW-DF2": [-2.4, 2.0, 5.0], "optB88-vdW": [-6.6, -1.3, 2.2], "HSE06-D3(BJ)": [-7.5, -2.1, 1.5], "ωB97M-V": [-8.7, -3.1, 0.7], "spread": [5.1, 4.3]}}}, "fastest_reaction_by_r²SCAN+rVV10_at_250_C": {"equation": "O–H* + Hf(NO₃)₄ → O–Hf(NO₃)₃* + HNO₃", "sort": "exchange of its NO₃ with the face's O–H", "lengths_at_its_top_Å": {"O–H, parting": 0.97, "H–O, forming": 1.98, "Hf–O, forming": 2.17}, "reaction_energy_with_the_by_product_in_the_gas_eV": {"r²SCAN+rVV10": -1.39, "rev-vdW-DF2": -1.08, "optB88-vdW": -1.32, "HSE06-D3(BJ)": -1.43, "ωB97M-V": -1.44, "spread": "0.36 eV (26%)"}, "desorption_barrier_of_the_by_product_eV": {"r²SCAN+rVV10": 0.4, "rev-vdW-DF2": 0.23, "optB88-vdW": 0.39, "HSE06-D3(BJ)": 0.26, "ωB97M-V": 0.46, "spread": "0.23 eV (58%)"}, "vibrations": "calculated", "log10_prefactor_per_second_at_250_C": 13.1}, "other_reactions": [{"equation": "Hf(NO₃)₄ → Hf(NO₃)₃* + NO₃* (one of its paths)", "doubts": ["Some of these results are doubtful; see the notes after them."], "r²SCAN+rVV10": {"reaction_energy_eV": -2.81}, "notes_on_the_results": {"doubts": ["At 250 °C its product mostly falls back.", "Its saddle is that of one stage of the reaction, and wasn't joined to the reactants and the product, so a higher one may lie on the way."]}}, {"equation": "Hf(NO₃)₄ → Hf(NO₃)₃* + NO₃* (one of its paths)", "notes_on_the_results": {"doubts": ["No path was found."]}}], "notes_on_the_results": {"doubts": ["The lowest pose, at -2.86 eV in r²SCAN+rVV10, has one of the molecule's own bonds open. It isn't taken as the bound molecule, as a reaction's path opens such a bond on its way. That can be easy, and a molecule that settles in that pose is held more firmly, and may face higher barriers, than is given.", "No result was reached for scission of its Hf–NO₃ bond, which might be fast."]}}}, "inhibitor_on_the_clean_surfaces": {"Cu(111)": {"cell": "0.88 nm², 64 atoms before the gas, 4×4 k-points and 510 eV", "whole_molecule": {"held_by": "no bond or hydrogen bond, going by distances", "shortest_distances_Å": {"its N to the face's Cu": 2.36}, "its_most_stretched_bond": "Si–N, by 4%", "bader_charge_of_the_bound_molecule_e": 0.0, "binding_energy_eV": {"r²SCAN+rVV10": -0.93, "rev-vdW-DF2": -0.66, "optB88-vdW": -0.81, "spread": "0.27 eV (29%)"}, "vibrations": "calculated", "desorption": {"log10_prefactor_per_second_at_250_C": 18.0, "log10_rate_constant_per_second": {"r²SCAN+rVV10": [7.8, 9.7, 11.0], "rev-vdW-DF2": [11.0, 12.4, "at once"], "optB88-vdW": [9.2, 10.9, 12.0], "spread": [3.2, 2.7, null]}}}, "fastest_reaction_by_r²SCAN+rVV10_at_250_C": {"equation": "SiMe₃(NMe₂) → C₅H₁₄NSi* + H*, by C–H scission", "doubts": ["Some of these results are doubtful; see the notes after them."], "sort": "scission of one of its C–H bonds", "lengths_at_its_top_Å": {"C–H, parting": 2.1}, "bader_charge_of_the_gas's_atoms_at_its_end_e": -0.26, "reaction_energy_eV": {"r²SCAN+rVV10": -0.37, "rev-vdW-DF2": -0.09, "optB88-vdW": -0.17, "spread": "0.28 eV (76%)"}, "vibrations": "calculated", "log10_prefactor_per_second_at_250_C": 13.2, "notes_on_the_results": {"doubts": ["By r²SCAN+rVV10 at 250 °C its H could return within a second, so its rate holds only if that H is carried off."]}}, "other_reactions": [{"equation": "SiMe₃(NMe₂) → SiMe₃* + NMe₂*", "r²SCAN+rVV10": {"reaction_energy_eV": -0.45}}]}, "HfO₂": {"whole_molecule": {"held_by": "1 bond between its N and the face's Hf", "shortest_distances_Å": {"its N to the face's Hf": 2.73}, "its_most_stretched_bond": "Si–N, by 4%", "bader_charge_of_the_bound_molecule_e": 0.02, "binding_energy_eV": {"r²SCAN+rVV10": -1.17, "rev-vdW-DF2": -0.89, "optB88-vdW": -1.18, "HSE06-D3(BJ)": -1.27, "ωB97M-V": -1.31, "spread": "0.42 eV (36%)"}, "vibrations": "calculated", "desorption": {"log10_prefactor_per_second_at_250_C": 19.3, "log10_rate_constant_per_second": {"r²SCAN+rVV10": [6.9, 9.3, 10.9], "rev-vdW-DF2": [10.4, 12.1, "at once"], "optB88-vdW": [6.9, 9.3, 10.9], "HSE06-D3(BJ)": [5.8, 8.4, 10.1], "ωB97M-V": [5.3, 8.0]}}}, "fastest_reaction_by_r²SCAN+rVV10_at_250_C": {"equation": "O–H* + SiMe₃(NMe₂) → O–SiMe₃* + HNMe₂", "sort": "exchange of its NMe₂ with the face's O–H", "lengths_at_its_top_Å": {"O–H, parting": 1.67, "H–N, forming": 1.04, "Si–O, forming": 1.85}, "reaction_energy_with_the_by_product_in_the_gas_eV": {"r²SCAN+rVV10": -0.96, "rev-vdW-DF2": -0.85, "optB88-vdW": -0.94, "HSE06-D3(BJ)": -1.02, "ωB97M-V": -0.95, "spread": "0.17 eV (18%)"}, "desorption_barrier_of_the_by_product_eV": {"r²SCAN+rVV10": 0.95, "rev-vdW-DF2": 0.84, "optB88-vdW": 1.01, "HSE06-D3(BJ)": 0.97, "ωB97M-V": 0.93, "spread": "0.17 eV (18%)"}, "vibrations": "calculated", "log10_prefactor_per_second_at_250_C": 11.8}, "other_reactions": [{"equation": "SiMe₃(NMe₂) → SiMe₃* + NMe₂*, with further changes of bonds", "doubts": ["Some of these results are doubtful; see the notes after them."], "r²SCAN+rVV10": {"reaction_energy_eV": -1.41}, "notes_on_the_results": {"doubts": ["Bonds other than its own changed too, and the energies include that.", "Its reaction energy is that of a lower form of the product, to which no way was calculated."]}}]}}, "inhibitor_layers": {"Cu(111)": {"form": "a layer of SiC₅H₁₄N from SiMe₃(NMe₂), held by C–Cu bonds (SiMe₃(NMe₂) → SiC₅H₁₄N* + ½ H₂)", "height_Å": 6.2, "bonds_to_the_face": {"C–Cu": {"for_each_molecule": 1.5, "mean_Å": 2.17}, "N–Cu": {"for_each_molecule": 0.2, "mean_Å": 2.19}}, "share_of_the_face_hidden_from_above": 0.98, "widest_opening_from_above_Å": 0.5, "widest_opening_with_one_missing_Å": 5.2, "energy_of_adding_the_first_eV": {"r²SCAN+rVV10": -0.1, "rev-vdW-DF2": 0.21, "optB88-vdW": 0.15, "spread": "0.31 eV (310%)"}, "notes_on_the_results": {"doubts": ["By r²SCAN+rVV10 this form wouldn't be taken up in 100 s at 100 Pa and then stay for a second, between 100 and 300 °C, so the layer may not form.", "At 200 °C, with the inhibitor at 100 Pa and what it gives off at 0.1 Pa, this layer's free energy is about 2.2 eV a cell above that of the clean face, by r²SCAN+rVV10 and a lone molecule's thermal terms. So it would fill only with more of the inhibitor, or less of that gas."]}}, "HfO₂": {"height_Å": 3.5, "bonds_to_the_face": {"Si–O": {"for_each_molecule": 1.0, "mean_Å": 1.66}}, "share_of_the_face_hidden_from_above": 0.76, "widest_opening_from_above_Å": 3.5, "widest_opening_with_one_missing_Å": 5.1, "face's_protons_left_in_the_cell": {"O–H": 5}, "energy_of_adding_the_first_eV": {"r²SCAN+rVV10": -1.02, "rev-vdW-DF2": -0.89, "optB88-vdW": -1.01, "HSE06-D3(BJ)": -1.08, "ωB97M-V": -1.03, "spread": "0.19 eV (19%)"}, "loss_by_heat": {"equation": "C₃H₉OSi* + H* → C₃H₁₀OSi", "note": "In r²SCAN+rVV10 its top is crossed far faster than this, and the rate is set by the escape of what leaves.", "reaction_energy_with_the_by_product_adsorbed_eV": {"r²SCAN+rVV10": 0.79, "rev-vdW-DF2": 0.72, "optB88-vdW": 0.72, "HSE06-D3(BJ)": 0.78, "ωB97M-V": 0.82, "spread": "0.10 eV (13%)"}, "reaction_energy_with_the_by_product_in_the_gas_eV": {"r²SCAN+rVV10": 2.28, "rev-vdW-DF2": 2.02, "optB88-vdW": 2.25, "HSE06-D3(BJ)": 2.31, "ωB97M-V": 2.36, "spread": "0.34 eV (15%)"}, "vibrations": "calculated", "log10_rate_per_molecule_per_second": {"r²SCAN+rVV10": [-7.8, -2.8, 0.5], "rev-vdW-DF2": [-4.7, -0.3, 2.6], "optB88-vdW": [-7.4, 0.8], "HSE06-D3(BJ)": [-8.2, -3.1, 0.3], "ωB97M-V": [-8.7, -3.6, -0.1]}}, "loss_by_H₂O": {"equation": "C₃H₉OSi* + H₂O → C₃H₁₀OSi + OH*", "reaction_energy_with_the_by_product_in_the_gas_eV": {"r²SCAN+rVV10": 0.47, "rev-vdW-DF2": 0.45, "optB88-vdW": 0.6, "HSE06-D3(BJ)": 0.62, "ωB97M-V": 0.55, "spread": "0.17 eV (36%)"}, "vibrations": "calculated", "log10_rate_per_molecule_per_second": {"r²SCAN+rVV10": [0.6, 1.0, 1.1], "rev-vdW-DF2": [0.1, 0.3, 0.5], "optB88-vdW": [0.1, 0.5, 0.7], "HSE06-D3(BJ)": [-0.7, -0.3, 0.0], "ωB97M-V": [-0.4, 0.3, 0.5], "spread": [1.3, 1.3, 1.1]}}}}, "precursor_on_a_full_layer": {"Cu(111)": "It wasn't calculated, since this layer isn't shown to stay at any of these temperatures, by any of the methods.", "HfO₂": {"note": "These take the layer as given, though r²SCAN+rVV10 doesn't show it to stay at 350 °C.", "doubts": ["Some of these results are doubtful; see the notes after them."], "whole_molecule": {"held_by": "no bond or hydrogen bond, going by distances", "shortest_distances_Å": {"its O to the face's H": 2.37}, "height_of_its_Hf_above_the_undisturbed_layer's_highest_heavy_atom_Å": 0.9, "bader_charge_of_the_bound_molecule_e": -0.05, "binding_energy_eV": {"r²SCAN+rVV10": -0.67, "rev-vdW-DF2": -0.56, "optB88-vdW": -0.86, "HSE06-D3(BJ)": -0.69, "spread": "0.30 eV (45%)"}, "vibrations": "estimated", "desorption": {"log10_prefactor_per_second_at_250_C": 17.7, "log10_rate_constant_per_second": {"r²SCAN+rVV10": [11.0, 12.3, 13.1], "rev-vdW-DF2": [12.3, "at once", "at once"], "optB88-vdW": [8.8, 10.5, 11.6], "HSE06-D3(BJ)": [10.8, 12.1, 13.0], "spread": [3.5, null, null]}}}, "other_reactions": [{"r²SCAN+rVV10": {"reaction_energy_with_the_by_product_in_the_gas_eV": -0.7}}], "notes_on_the_results": {"doubts": ["The whole precursor also has a lower state between the inhibitors. In r²SCAN+rVV10 it lies at -1.39 eV from the gas, and a held structure on that way in at -0.24. The rates don't wait in it, and so may be too high where it's cool."]}}}, "precursor_on_a_layer_with_one_molecule_missing": {"Cu(111)": "It wasn't calculated, since this layer isn't shown to stay at any of these temperatures, by any of the methods.", "HfO₂": {"note": "These take the layer as given, though r²SCAN+rVV10 doesn't show it to stay at 350 °C.", "not_searched": ["The products of scission of its Hf–NO₃ bond were only the bound precursor, with a bridging ligand."], "whole_molecule": {"held_by": "bonding of its Hf to the face's O, bonding of its O to the face's Hf, hydrogen bonding of its O to the face's H and hydrogen bonding of its N to the face's H", "shortest_distances_Å": {"its O to the face's Hf": 2.23, "its Hf to the face's O": 2.16}, "height_of_its_Hf_above_the_undisturbed_layer's_highest_heavy_atom_Å": -2.3, "bader_charge_of_the_bound_molecule_e": -0.25, "binding_energy_eV": {"r²SCAN+rVV10": -2.27, "rev-vdW-DF2": -1.65, "optB88-vdW": -2.14, "HSE06-D3(BJ)": -2.02, "ωB97M-V": -2.42, "spread": "0.77 eV (34%)"}, "vibrations": "estimated", "desorption": {"log10_prefactor_per_second_at_250_C": 20.8, "log10_rate_constant_per_second": {"r²SCAN+rVV10": [-4.8, 0.1, 3.4], "rev-vdW-DF2": [2.7, 6.2, 8.5], "optB88-vdW": [-3.1, 1.5, 4.5], "HSE06-D3(BJ)": [-1.7, 2.6, 5.5], "ωB97M-V": [-6.6, -1.3, 2.2], "spread": [9.3, 7.5]}}}, "other_reactions": [{"equation": "O–[C₃H₉Si]* + Hf(NO₃)₄ → O–Hf(NO₃)₃* + [C₃H₉Si]NO₃, where the inhibitor's group is in square brackets", "doubts": ["Some of these results are doubtful; see the notes after them."], "r²SCAN+rVV10": {"reaction_energy_with_the_by_product_in_the_gas_eV": -0.23}, "notes_on_the_results": {"doubts": ["Other bonds changed too, or an inhibitor was pushed up, and the energies include that."]}}]}}, "comparison": {"about": "These are calculated steps on ideal slabs, and no forecast of whether or where a film grows, even where the methods agree. A rule that we built on such steps called 22 of 50 published cases of selective deposition rightly (44%), where always saying “no selectivity” gets 25. What follows comes from the same states as the rates above. The precursor's uptake is how often an empty site gains it for at least a second. Where the bound molecule stays that long, every collision is assumed to count, less any that a calculated saddle before that state turns back. Otherwise it's the collisions times the chance of its likeliest reaction that leaves its central atom there. It has a range where a product can fall back or carry that atom off, or where the whole molecule, if it ignored its neighbours, would fill most sites but leaves within a second, as the further step that uses that state up takes a second or no time. Where r²SCAN+rVV10 has a by-product leave within that second, its calculated exit is the further step, and gives no range. By our own criterion the inhibitor stays where a lone molecule takes the layer's form within 100 s at 100 Pa, and then can't return to the gas within a second. A form that loses an H to a metal, or an acidic one to a bare metallic nitride's N or a metal's adsorbed O (whose hop to the metal is assumed), stays instead unless it's over 0.2 eV uphill in free energy, with that H adsorbed or gone as H₂ at 0.1 Pa, and always where we lack the H's energy. The layer is then taken to be complete, unless heat removes one of its molecules, or takes one over the top of a scission on a metal (other than a β hydrogen's), within a second, which may only thin it, and the precursor then has no rate. Nor has it where a form that wouldn't last crosses such a top, or loses one of two fragments other than H, sooner than it returns to the gas. Otherwise, where no form stays the surface is taken to be clean, though a few molecules may still break there, and where only another form does, whose layer wasn't calculated, the precursor has no rate. A layer is full by our own cut-off on what a further molecule gains, and a missing molecule's site is as it was before the inhibitor came. Further bonds, cross-links and reactions of a molecule's leftover ligands are left out, and only a few sorts of loss were searched. A form that has given off a by-product is assumed not to return, though on a hydroxylated oxide it might, by taking a neighbouring OH's proton.", "the_inhibitor's_fate": {"Cu(111)": {"r²SCAN+rVV10": ["doesn't stay", "doesn't stay", "doesn't stay"], "rev-vdW-DF2": ["doesn't stay", "doesn't stay", "doesn't stay"], "optB88-vdW": ["doesn't stay", "doesn't stay", "doesn't stay"]}, "HfO₂": {"r²SCAN+rVV10": ["stays", "stays", "thins or decomposes"], "rev-vdW-DF2": ["stays", "stays", "thins or decomposes"], "optB88-vdW": ["stays", "stays", "thins or decomposes"], "HSE06-D3(BJ)": ["stays", "stays", "thins or decomposes"], "ωB97M-V": ["stays", "stays", "stays"]}}, "log10_of_the_precursor's_uptake_on_Cu(111)_over_that_on_HfO₂": {"without the inhibitor": {"r²SCAN+rVV10": [0.0, 0.0, 0.0], "rev-vdW-DF2": [0.0, 0.0, 0.1], "optB88-vdW": [0.0, 0.0, 0.0], "spread": [0.0, 0.0, 0.1]}}, "at_250_C": {"the inhibitor": "By r²SCAN+rVV10, on Cu(111) the inhibitor doesn't stay, and on HfO₂ it stays. On HfO₂ heat removes a better-held molecule of the layer in about 10^3 s (C₃H₉OSi* + H* → C₃H₁₀OSi, +2.3 eV). What that leaves can differ from the calculated gap. On HfO₂ H₂O removes a better-held molecule of the layer in about 10^-1 s (C₃H₉OSi* + H₂O → C₃H₁₀OSi + OH*, +0.5 eV). What that leaves can differ from the calculated gap. On HfO₂ one more molecule would still lower the free energy, by about 0.8 eV, so a real layer is probably denser, and may block better. The film's own surface is like HfO₂, so in this model further doses of the inhibitor would fare on the film as they do there.", "without the inhibitor": "By r²SCAN+rVV10, on Cu(111) the precursor is taken up by reacting (Hf(NO₃)₄ → HfN₄O₁₂*, with its ring open), at about 10^4 s⁻¹. On Cu(111) DFT didn't search for a barrier on the way to that path's start, so the rate may be too high. On HfO₂ the precursor binds by 2.5 eV and stays, and is assumed to be taken up at every collision, which is an upper limit, as any barrier on its way in is left out. Its calculated uptake is within tenfold on the two by all 3 methods. It's over 1 s⁻¹ on both by all 3 methods."}}, "run_times": {"about": "Measured hours of all the calculations that this pair draws on, most of which other records share. A card is a GPU.", "programs": ["dft", "dft", "PET-MAD-S 1.6.0", "dft-python", "simple-dftd3 1.7"], "r²SCAN+rVV10": {"core_hours": 1107.72, "card_hours": 0.11}, "rev-vdW-DF2": {"core_hours": 78.57}, "optB88-vdW": {"core_hours": 77.3}, "HSE06-D3(BJ)": {"core_hours": 157.82, "card_hours": 0.22}, "ωB97M-V": {"core_hours": 347.28, "card_hours": 0.46}, "searches, and other runs": {"core_hours": 750.12, "card_hours": 0.33}}}